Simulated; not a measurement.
{"formula": "Y3Ga5O12", "space_group": "Ia-3d", "property": "relaxed structure and ground state", "method": {"name": "PBEsol", "program": "VASP 6.6.1", "in_general": "The crystal is relaxed with density functional theory in VASP, a plane-wave PAW code, using PBEsol, a GGA functional, with spin. DFT starts from a learned potential's guess (PET-MAD or PET-OMat) where that lies near the starting structure, and from the starting structure too where the guess goes far. A few collinear magnetic orders are tried wherever a moment survives, and the relaxation keeps the starting symmetry unless such an order lowers it. All this is at 0 K, for perfectly ordered crystals, without zero-point energy, spin–orbit coupling, a Hubbard U or long-range dispersion forces. VASP gives the energies, forces and stresses, and our own optimiser moves the atoms and the cell, with the stress corrected for the finite cutoff."}, "structure": {"cell": {"a": 12.272}, "sites": [["Y", "24c", 0.125, 0, 0.25], ["Ga", "16a", 0, 0, 0], ["Ga", "24d", 0.375, 0, 0.25], ["O", "96h", 0.0269, 0.0563, 0.6502]], "relaxed_in": "PBEsol", "starting_structure": "a measured one from the Crystallography Open Database", "before_relaxation": {"space_group": "Ia-3d", "cell": {"a": 12.273}, "sites": [["Y", "24c", 0.125, 0, 0.25], ["Ga", "16a", 0, 0, 0], ["Ga", "24d", 0.375, 0, 0.25], ["O", "96h", 0.0274, 0.0546, 0.6493]]}}, "values": {"volume_Å3_per_atom": 11.55, "density_g_per_cm3": 5.8, "formation_energy_eV_per_atom": -2.634, "band_gap_eV": 3.5, "least_direct_gap_eV": 3.5, "magnetic_order": "none"}, "measured": ["Measured at an unlisted temperature: a = 12.273 Å (Nakatsuka et al., Acta Crystallographica B, 1995; COD 2101373). The relaxed volume is the same. In the measured cell, the relaxed fractional coordinates put every atom within 0.03 Å of its measured place."], "notes_on_the_results": {"notes": ["Relaxed Y₃Ga₅O₁₂: space group Ia-3d, 80 atoms in the primitive cell, 11.55 Å³ per atom, 5.80 g/cm³", "Neighbours: Y has 8 O (4 at 2.34 and 4 at 2.42 Å). Ga1 has 6 O at 2.00 Å [GaO₆ octahedron, angles 84 to 96°]. Ga2 has 4 O at 1.85 Å [GaO₄ tetrahedron, angles 99 to 115°]. O has 2 Ga at 1.85 and 2.00 Å (126° apart) and 2 Y at 2.34 and 2.42 Å. The shortest Y–Ga distance is 3.07 Å, Ga–Ga 3.43 Å and Y–Y 3.76 Å.", "Formation energy: −2.634 eV per atom, from hcp Y (space group P6_3/mmc), α-Ga (space group Cmce) and O₂ molecules.", "Magnetism: no moments survive from a start with parallel spins.", "Band gap (PBEsol): 3.50 eV, direct, at Γ."]}, "run_times": {"this_calculation": ["The learned potential PET-MAD, first guess at the structure, which DFT may not use (80 atoms): 13 s on 4 vCPUs (AMD EPYC).", "VASP, PBEsol single point, 2 runs (80 atoms): 7.3 min (3×3×3 k-mesh) and 26 min (2×2×2 k-mesh, spin-polarised, light settings) on 32 vCPUs (AMD EPYC).", "The learned potential PET-OMat, finite-difference Hessian to precondition DFT's relaxation (80 atoms): 11 s on 4 vCPUs (Intel Xeon).", "VASP, PBEsol relaxation (80 atoms, 2×2×2 k-mesh, 7 steps): 27 min on 32 vCPUs (AMD EPYC).", "VASP, PBEsol single point with band energies (80 atoms, 3×3×3 k-mesh, bands at 10 k-points): 16 min on 32 vCPUs (AMD EPYC).", "Together these used 40 vCPU-hours."]}}